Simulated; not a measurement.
{"formula": "TlF3", "space_group": "Pnma", "property": "band gap", "method": {"name": "HSE06, without phonons or spin–orbit coupling, but for the values that name the coupling", "program": "our DFT code", "known_error": "In our tests on 150 semiconductors to which it gave 1 to 4 eV, HSE06 missed the measured gap by 0.3 eV on average, and was up to about 1 eV too narrow in ionic ones."}, "notes": ["HSE06's band edges were sought on its k-mesh, at points where the ground state's bands lie at or near their edges, and where its own levels pointed to a narrower gap. So a place that symmetry doesn't fix is usually taken from those bands, and is only rough.", "The change that spin–orbit coupling makes to the gap is from HSE06 made self-consistent with it.", "Coordinates of k are in the reciprocal axes of the conventional cell."], "caution": "The crystal's structure or ground state is in some doubt; see the notes after the results.", "values": {"band_gap_eV": 3.31, "gap_type": "indirect, but nearly direct", "valence_top_at": "near k = (0.4, 0, 0.28)", "conduction_bottom_at": "Γ", "least_direct_gap_eV": 3.34, "least_direct_gap_at": "Γ", "band_gap_with_spin_orbit_eV": 3.3, "gap_type_with_spin_orbit": "direct, or nearly so", "least_direct_gap_with_spin_orbit_eV": 3.3}, "structure": {"cell": {"a": 5.908, "b": 7.023, "c": 4.828}, "sites": [["Tl", "4c", 0.1296, 0.25, 0.04], ["F", "4c", 0.464, 0.25, 0.8682], ["F", "8d", 0.1627, 0.5675, 0.8405]], "relaxed_in": "r²SCAN", "starting_structure": "a measured one from the Crystallography Open Database"}, "ground_state": {"method": "r²SCAN", "program": "our DFT code", "energy_above_hull_meV_per_atom": 0, "band_gap_eV": 1.98, "band_gap_with_spin_orbit_eV": 2.0, "magnetic_order": "none"}, "notes_on_the_results": {"notes": ["The remaining notes are on the crystal's structure and ground state.", "Only estimates put some other structures of this formula higher, so one may still be lower. They rest partly on a stored DFT result in VASP's r²SCAN, shifted by a fit to the scale of our DFT code's r²SCAN, and partly on a structure that a learned potential relaxed, and DFT didn't."]}, "run_times": {"this_property": ["Our DFT code, HSE06 single point with band energies, 2 runs (16 atoms): 15 s (24 k-points, bands at 1 k-point) and 19 s (54 k-points, bands at 7 k-points) on 16 vCPUs (AMD EPYC).", "Our DFT code, HSE06+SOC single point with band energies (16 atoms, 24 k-points, bands at 1 k-point): 1.8 min on 16 vCPUs (AMD EPYC).", "Together these used 38 vCPU-minutes."]}}